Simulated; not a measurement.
{"formula": "Li2P2Se6", "space_group": "C2/m", "property": "effective masses", "method": {"name": "r²SCAN without spin–orbit coupling or phonons, as the bare bands' conductivity masses, averaged over each edge's carriers at 300 K", "program": "The DFT code and BoltzTraP2 26.3.1", "known_error": "In our tests against HSE06 with spin–orbit coupling, r²SCAN's mean masses were 8% off for the electrons of 12 semiconductors and 13% off for the holes of nine, which were mostly too light."}, "notes": ["A carrier's mass is the harmonic mean over directions.", "The distance to the next band is the least at one k-point, among the states within 0.1 eV of the edge.", "Coordinates of k are in the reciprocal axes of the conventional cell.", "The remaining notes are on the crystal's structure and ground state.", "The gap in r²SCAN is typically 20 to 30% too narrow, by our tests."], "structure": {"cell": {"a": 11.567, "b": 7.408, "c": 6.788, "beta": 123.65}, "sites": [["Li", "4g", 0, 0.2372, 0], ["P", "4i", 0.1555, 0, 0.5782], ["Se", "4h", 0, 0.2283, 0.5], ["Se", "4i", 0.2058, 0, 0.3129], ["Se", "4i", 0.3229, 0, 0.9442]], "relaxed_in": "r²SCAN", "starting_structure": "a calculated one, made by putting other elements into a structure from the Materials Project or the Crystallography Open Database and relaxing it with the learned potential PET-OMat"}, "values": {"electron_mass_mₑ": 1.4, "electron_masses_by_direction_mₑ": {"at 9° from the normal to the bc plane": 1.0, "along b": 1.1, "at 9° from c": 4.6}, "electron_density_of_states_mass_mₑ": 2.4, "effective_density_of_conduction_states_at_300_K_per_cm3": 9.2e+19, "conduction_bottom_at": "zone-boundary point k = (0, 0, 0.5)", "distance_to_the_next_conduction_band_eV": 0.73, "hole_mass_mₑ": 0.91, "hole_masses_by_direction_mₑ": {"at 12° from the normal to the ab plane": 0.59, "along b": 0.95, "at 12° from a": 1.9}, "hole_density_of_states_mass_mₑ": 1.4, "effective_density_of_valence_states_at_300_K_per_cm3": 4.1e+19, "valence_top_at": "Γ", "distance_to_the_next_valence_band_eV": 0.24}, "ground_state": {"method": "r²SCAN", "program": "dft", "energy_above_hull_meV_per_atom": 31, "magnetic_order": "none"}, "run_times": {"this_property": ["r²SCAN single point with band energies, 3 runs (10 atoms, 45 k-points): from 6 s (bands at 1 k-point) to 26 s (bands at 68 k-points) on 4 vCPUs, summing to 47 s.", "r²SCAN single point with band energies, 4 runs (10 atoms, 45 k-points): from 9 s (bands at 298 k-points) to 14 s (bands at 320 k-points) on 16 vCPUs (AMD EPYC), summing to 44 s.", "BoltzTraP2, band interpolation and Boltzmann transport (10 atoms, 4 bands, 606 irreducible k-points): 22 s on 4 vCPUs (Intel Xeon).", "Together these used 16 vCPU-minutes."]}}